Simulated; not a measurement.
{"formula": "Hf2TaIn", "space_group": "P4/mmm", "property": "optical response and colour of a metal", "method": {"name": "r²SCAN", "program": "dft", "known_error": "In our tests on 21 metals, its reflectance near 633 nm missed the measured one by 4 percentage points in the median, but by 19 to 28 in copper, TiN and AuAl₂, and in an earlier test by 38 in VN."}, "notes": ["The spectrum is that of independent particles, without local fields or spin–orbit coupling. The free electrons' damping isn't calculated, but taken as 0.1 eV. The transitions between bands are smeared by 0.1 eV, and their lifetimes, which would smooth peaks and dips, are left out.", "A reflectance is a flat surface's at normal incidence, and the colour is that of its mirror reflection in daylight. They and ε are means over polarisations. The film is free-standing and has that mean ε, and the sunlight is AM1.5G. The sphere is far smaller than the wavelength, and a value for a range is a mean over photon energy. The dip is the lowest clear local minimum from 390 to 750 nm, and its place is only rough.", "The lowest plasmon is taken as the first energy at which ε₁ rises through zero with an ε₂ under 2, or under 5 if that zero is sharp. The strongest peak of energy loss can lie far higher. Over 8 eV ε₁ often grazes zero, so the plasmon can be many eV wide, and another zero could have counted. Its energy hasn't been tested against measurement."], "values": {"unscreened_plasma_energy_of_free_electrons_eV": 4.4, "least_unscreened_plasma_energy_over_polarisations_eV": 3.18, "polarisation_of_plasmon_and_onset": "across c", "lowest_plasmon_eV": 17.38, "interband_onset_eV": null, "reflectance_percent": {"450 nm": 47, "550 nm": 45, "633 nm": 46, "650 nm": 47}, "permittivity_at_633_nm": {"ε1": 6.4, "ε2": 17}, "dip_in_reflectance": {"wavelength_nm": 510, "reflectance_percent": 44}, "interband_ε2": {"0.5 eV": 26, "0.75 eV": 26, "1 eV": 23, "1.25 eV": 19, "1.5 eV": 16, "2 eV": 17, "3 eV": 21, "5 eV": 11}, "colour_CIELAB": {"L*": 73, "a*": 2, "b*": -2, "C*": 3}, "sunlight_absorbed_by_an_opaque_piece_percent": 48, "daylight_through_a_10_nm_film_percent": 27, "width_of_hyperbolic_range_eV": 0.0, "absorption_of_a_small_sphere_in_water_um2_per_um3": {"400 to 700 nm": 11, "700 to 1350 nm": 6.1}, "mean_interband_ε2_from_800_to_2500_nm": 22}, "structure": {"cell": {"a": 3.505, "c": 6.782}, "sites": [["Hf", "2g", 0, 0, 0.2326], ["Ta", "1c", 0.5, 0.5, 0], ["In", "1d", 0.5, 0.5, 0.5]], "relaxed_in": "r²SCAN", "starting_structure": "a calculated one from the Alexandria database"}, "ground_state": {"method": "r²SCAN", "program": "dft", "energy_above_hull_meV_per_atom": 24, "magnetic_order": "none"}, "notes_on_the_results": {"notes": ["The free electrons' plasma energy is 4.40 eV (4.9 across c and 3.2 along c). The plasmon is given for light polarised across c, where the crystal conducts best. That polarisation's ε₁ first rises through zero at 1.63 eV, but with an ε₂ of 14 that is too damped to count as a plasmon. The lowest zero that is sharp, or has little loss, is the plasmon at 17.38 eV.", "Up to 8 eV, the mean ε₂ of the transitions between bands has a local peak of 21 at 3.0 eV. For light polarised across c, the ε₂ of the transitions between bands is already over 1 at 0.3 eV, the lowest energy that is looked at, so no onset is given. A clear window, in which it stays under 1 just above the plasmon, is looked for only where the plasmon lies under 5 eV.", "At 633 nm, depending on the polarisation, it reflects 44% across c and 52% along c, a contrast of 8 points.", "The absorption of a small sphere of it in water has no strong, clear peak between 0.5 and 5 eV, but rises to 46 μm² per μm³ by 5 eV. The sphere's plasmon needs ε₁ near −3.5 and a small ε₂.", "From 0.83 eV to 1.62 eV, ε₁ is negative for one polarisation and positive for another, and that is the widest of several such stretches. But to count as hyperbolic it has to be larger in size than ε₂ in both, and no such range is 0.05 eV wide. Within that stretch it comes nearest at 0.95 eV, where ε is −10 + 32i across c and 4.7 + 14i along c."]}, "run_times": {"this_property": ["r²SCAN single point with independent-particle optics (4 atoms, 720 k-points, 180-point k-mesh for the optics, 80 bands, k·p interpolation between the k-points): 36 s on 4 vCPUs (AMD EPYC)."]}}